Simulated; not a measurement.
{"formula": "CsSbBrF3", "space_group": "P-1", "property": "electric field gradients and quadrupole couplings", "method": {"name": "r²SCAN", "program": "dft", "known_error": "In our tests on 74 crystals, 83 quadrupole couplings of various elements lay typically 10% from the measured ones, and within 25% four times in five, though small ones can be far off."}, "notes": ["The gradients are for atoms at rest. Vzz is the tensor's principal value of largest size. A coupling is the size of eQVzz/h, for the isotope's tabulated quadrupole moment Q (Stone, IAEA, INDC(NDS)-0833, 2021). A site's number counts its element's sites in the structure's order.", "Spin–orbit coupling is left out, which can move the gradients at and beside Sb. In our tests it moved some heavy elements' by next to nothing, and Bi's in Bi₂Se₃ by over half.", "The remaining notes are on the crystal's structure and ground state.", "The gap of a halide in r²SCAN is typically 25 to 35% too narrow, by our tests."], "structure": {"cell": {"a": 4.614, "b": 8.044, "c": 9.257, "alpha": 111.65, "beta": 99.09, "gamma": 103.37}, "sites": [["Cs", "2i", 0.0094, 0.1801, 0.3453], ["Sb", "2i", 0.3217, 0.6484, 0.203], ["Br", "2i", 0.4441, 0.268, 0.0631], ["F", "2i", 0.2302, 0.2774, 0.7118], ["F", "2i", 0.3097, 0.6164, 0.4043], ["F", "2i", 0.3895, 0.9197, 0.3184]], "relaxed_in": "r²SCAN", "starting_structure": "a calculated one from the Open Quantum Materials Database"}, "values": {"sites": {"Cs": {"Vzz_1e21_V_per_m2": 0.98, "asymmetry": 0.58, "isotope": "133Cs", "quadrupole_coupling_size_MHz": 0.081, "highest_NQR_line_MHz": 0.017}, "Sb": {"Vzz_1e21_V_per_m2": -31.6, "asymmetry": 0.19, "isotope": "121Sb", "quadrupole_coupling_size_MHz": 414, "highest_NQR_line_MHz": 123}, "Br": {"Vzz_1e21_V_per_m2": -10.8, "asymmetry": 0.2, "Vzz_axis": "at 90° to its shortest bond (to Sb)", "isotope": "79Br", "quadrupole_coupling_size_MHz": 80.8, "highest_NQR_line_MHz": 40.6}, "F1": {"Vzz_1e21_V_per_m2": 12.8, "asymmetry": 0.07}, "F2": {"Vzz_1e21_V_per_m2": 10.8, "asymmetry": 0.08}, "F3": {"Vzz_1e21_V_per_m2": 11.2, "asymmetry": 0.08}}}, "ground_state": {"method": "r²SCAN", "program": "dft", "energy_above_hull_meV_per_atom": 0, "magnetic_order": "none"}, "notes_on_the_results": {"notes": ["By Löwdin's projections, Br's p orbital along the axis of Vzz holds 1.89 electrons, and the two across it 1.78 each on average. These counts move charge from anions to cations, so they compare only between sites with like neighbours, and to about 0.03 electron. In our tests an imbalance of under 0.2 electron followed the gradient poorly."]}, "run_times": {"this_property": ["r²SCAN single point with electric field gradients (12 atoms, 160 k-points): 11 s on 16 vCPUs (Intel Xeon).", "r²SCAN single point (12 atoms, 160 k-points): 25 s on 16 vCPUs (Intel Xeon).", "Together these used 9.6 vCPU-minutes."]}}